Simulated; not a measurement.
{"formula": "LaRuSn", "space_group": "C2/m", "property": "plasma frequency and Fermi velocity", "method": {"name": "r²SCAN", "program": "The DFT code and BoltzTraP2 26.3.1", "known_error": "In our tests on 28 metals, its plasma frequencies missed the measured ones by 13% in the median and were mostly too high, most of all in the magnets Fe and FeSn, at 1.7 and 2.6 times the measured."}, "notes": ["BoltzTraP2 interpolated the bands from 2938 irreducible k-points. The sums over the Fermi surface are at 300 K, without spin–orbit coupling. The plasma frequency is Drude's, unscreened. All electrons are taken to have one mean free path λ, which isn't calculated. Correlations that make electrons heavier are left out."], "values": {"plasma_frequency_eV": 2.38, "rms_fermi_velocity_1e5_m_per_s": 3.67, "resistivity_times_mean_free_path_1e-16_ohm_m2": 34.0, "lowest_plasma_frequency_eV": 2.03, "highest_plasma_frequency_eV": 2.87, "resistivity_times_mean_free_path_along_best_axis_1e-16_ohm_m2": 23.9, "resistivity_times_mean_free_path_along_worst_axis_1e-16_ohm_m2": 46.3}, "structure": {"cell": {"a": 11.87, "b": 4.865, "c": 5.178, "beta": 104.31}, "sites": [["La", "4i", 0.13, 0, 0.3288], ["Ru", "4i", 0.1882, 0, 0.8498], ["Sn", "4i", 0.4085, 0, 0.1744]], "relaxed_in": "r²SCAN", "starting_structure": "a calculated one from the Open Quantum Materials Database"}, "ground_state": {"method": "r²SCAN", "program": "dft", "energy_above_hull_meV_per_atom": 0, "magnetic_order": "none"}, "notes_on_the_results": {"notes": ["The plasma frequency is 2.87 eV at 4° from the normal to the ab plane, 2.16 at 4° from a and 2.03 along b, with a root mean square of 2.38. On their own k-mesh, these sums have 0.39 states per eV and atom at the Fermi level.", "The resistivity times λ is 23.9 × 10⁻¹⁶ Ω m² at 5° from the normal to the ab plane, 40.6 along b and 46.3 at 5° from a, with a harmonic mean of 34.0."]}, "run_times": {"this_property": ["r²SCAN single point with band energies, 8 runs (6 atoms, 360 k-points): from 15 s (bands at 152 k-points) to 30 s (bands at 1,469 k-points) on 16 vCPUs (AMD EPYC), summing to 2.5 min.", "BoltzTraP2, band interpolation and Boltzmann transport, 4 runs (6 atoms): from 4 s (3 bands, 152 irreducible k-points) to 51 s (4 bands, 2,938 irreducible k-points) on 4 vCPUs (AMD EPYC), summing to 69 s.", "Together these used 44 vCPU-minutes."]}}